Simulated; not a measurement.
{"formula": "NbRu3", "space_group": "I4/mmm", "property": "electric field gradients and quadrupole couplings", "method": {"name": "r²SCAN", "program": "dft", "known_error": "In our tests on 74 crystals, 83 quadrupole couplings of various elements lay typically 10% from the measured ones, and within 25% four times in five, though small ones can be far off."}, "notes": ["The gradients are for atoms at rest. Vzz is the tensor's principal value of largest size. A coupling is the size of eQVzz/h, for the isotope's tabulated quadrupole moment Q (Stone, IAEA, INDC(NDS)-0833, 2021). A site's number counts its element's sites in the structure's order."], "caution": "Some of these results are doubtful; see the notes after them.", "structure": {"cell": {"a": 3.859, "c": 7.821}, "sites": [["Nb", "2a", 0, 0, 0], ["Ru", "2b", 0, 0, 0.5], ["Ru", "4d", 0, 0.5, 0.25]], "relaxed_in": "r²SCAN", "starting_structure": "a calculated one from the Alexandria database"}, "values": {"sites": {"Nb": {"Vzz_1e21_V_per_m2": -1.51, "asymmetry": 0.0, "Vzz_axis": "along c", "isotope": "93Nb", "quadrupole_coupling_size_MHz": 11.7, "highest_NQR_line_MHz": 1.95}, "Ru1": {"Vzz_1e21_V_per_m2": -3.53, "asymmetry": 0.0, "isotope": "101Ru", "quadrupole_coupling_size_MHz": 39.3, "highest_NQR_line_MHz": 11.8}, "Ru2": {"Vzz_1e21_V_per_m2": 1.45, "asymmetry": 0.0, "isotope": "101Ru", "quadrupole_coupling_size_MHz": 16.1, "highest_NQR_line_MHz": 4.83}}}, "ground_state": {"method": "r²SCAN", "program": "dft", "energy_above_hull_meV_per_atom": 107, "magnetic_order": "none"}, "notes_on_the_results": {"notes": ["By Löwdin's projections, Nb's d orbitals hold 4.18 electrons, and dxy + dx²−y² − (dxz + dyz)/2 − dz² is −0.11, with z along the axis of Vzz. These counts move charge from anions to cations, so they compare only between sites with like neighbours, and to about 0.03 electron. A positive imbalance makes Vzz more positive, but uneven p orbitals, which aren't counted, often outweigh it.", "At Ru1 and Ru2, a coarser mesh of k-points may change the gradient by up to a quarter, or by 0.04 × 10²¹ V/m² where it is small.", "The remaining notes are on the crystal's structure and ground state.", "Another structure of this formula, one from our own calculations in space group C2/m, lies 101 meV per atom below the crystal."]}, "run_times": {"this_property": ["r²SCAN single point with electric field gradients (4 atoms, 18,000 k-points): 22 s on 16 vCPUs (Intel Xeon).", "r²SCAN single point with electric field gradients (4 atoms, 6,615 k-points): 48 s on 4 vCPUs (Intel Xeon).", "r²SCAN single point (4 atoms, 3,456 k-points): 29 s on 4 vCPUs (Intel Xeon).", "Together these used 11 vCPU-minutes."]}}